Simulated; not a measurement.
{"formula": "Ba2IClF2", "space_group": "P4mm", "property": "spin–orbit splittings at the band edges", "method": {"name": "r²SCAN with spin–orbit coupling", "program": "dft", "known_error": "In our tests on 11 semiconductors with no atom heavier than tellurium, r²SCAN's split-off energies were typically 5% under the measured ones (in Carrier and Wei, arXiv:cond-mat/0403409), while its gaps are usually too narrow, and its spin splittings have had only one test against measurement (Sakano et al., arXiv:1205.3005)."}, "notes": ["The bands, and so the gap, were made self-consistent with spin–orbit coupling, with no atom moved.", "The remaining notes are on the crystal's structure and ground state.", "The gap of a halide in r²SCAN+rVV10 is typically 25 to 35% too narrow, by our tests.", "With spin–orbit coupling a gap in r²SCAN+rVV10 is usually too narrow, so it needn't be nearer the real one than the gap without."], "caution": "Some of these results are doubtful; see the notes after them.", "values": {"r²SCAN_gap_without_the_coupling_eV": 5.01, "r²SCAN_gap_with_the_coupling_eV": 4.7, "valence_top_at": "Γ", "conduction_bottom_at": "Γ", "valence_spin_splitting_meV": 0, "valence_spin_splitting_coefficient_α_eV_Å": "under 0.05", "conduction_spin_splitting_meV": 0, "conduction_spin_splitting_coefficient_α_eV_Å": "under 0.05"}, "structure": {"cell": {"a": 4.455, "c": 8.033}, "sites": [["Ba", "1a", 0, 0, 0], ["Ba", "1b", 0.5, 0.5, 0.3557], ["I", "1a", 0, 0, 0.5596], ["Cl", "1b", 0.5, 0.5, 0.8852], ["F", "2c", 0.5, 0, 0.188]], "relaxed_in": "r²SCAN+rVV10", "starting_structure": "a calculated one, made by putting other elements into a structure from the Materials Project or the Crystallography Open Database and relaxing it with the learned potential PET-OMat"}, "ground_state": {"method": "r²SCAN+rVV10", "program": "dft", "energy_above_hull_meV_per_atom": 25, "magnetic_order": "none"}, "notes_on_the_results": {"notes": ["Without the coupling, the valence edge at Γ has three levels within 316 meV. With it, the second pair of levels there lies 278 meV lower than the first, and the third 977 meV lower. The closest fit to one threefold level has a split-off energy of 795 meV. That doesn't count as a value, since levels so far apart may be unrelated, and fit by chance.", "Without the coupling, the conduction edge isn't a threefold level that lies clear of the other bands, so it gets no split-off energy.", "Spins at the valence edge: the band's two branches lie within 1 meV of each other. Near Γ they have no splitting that is linear in k, or one with a coefficient under 0.05 eV Å.", "Spins at the conduction edge: the band's two branches lie within 1 meV of each other. Near Γ they have no splitting that is linear in k, or one with a coefficient under 0.05 eV Å."]}, "run_times": {"this_property": ["r²SCAN single point, 2 runs (6 atoms): 6 s (75 k-points) and 11 s (294 k-points) on 4 vCPUs (Intel Xeon).", "r²SCAN single point with band energies, 4 runs (6 atoms, 75 k-points): from 6 s (bands at 6 k-points) to 18 s (bands at 79 k-points) on 4 vCPUs (Intel Xeon), summing to 39 s.", "r²SCAN+SOC single point with band energies (6 atoms, 75 k-points, with a search for the band edges over many further k-points): 18 s on 16 vCPUs (Intel Xeon).", "Together these used 8.5 vCPU-minutes."]}}